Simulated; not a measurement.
{"formula": "La2MoO6", "space_group": "I4_1/acd", "property": "point defect", "of": {"defect": "Pm on La's site"}, "method": {"name": "r²SCAN supercell at one k-point, searched from several starting structures in PBEsol, relaxed in VASP, given its energies by single points in our DFT code, corrected for its size, and set against HSE06's band edges, with the 4f electrons of Pm held in the core, as many as Pm³⁺ has", "program": "VASP 6.6.1 for the supercells' structures, with our DFT code for their energies, our DFT code for the band edges and the permittivity, and pydefect 0.10.1 for the correction", "known_error": "This sort of defect wasn't checked systematically, but donors' levels deeper than 0.1 eV were 0.4 eV from measured ones on average, and anion vacancies' 0.6 eV; any level at which the 4f shell of Pm gains or loses an electron is missing, and so is any charge that needs one; formation energies were 0.5 eV off for Schottky and Frenkel pairs, nearly all in halides, and a like calculation of neutral oxygen vacancies was 0.8 eV off. All those tests but the oxygen vacancies' had VASP's energies for the supercells, and not our DFT code's. The cells weren't relaxed again in our DFT code, which would usually change the energies only slightly."}, "notes": ["Charges from +4 to −2 were calculated, in a supercell of 144 atoms whose images lie 11.6 Å apart. There, at one mean-value k-point, away from Γ, VASP relaxed 21 defect structures with PBEsol, and then, with r²SCAN, the best at each charge that the defect held. A relaxation stops, often at its first step in the second functional, once it is predicted to gain under 4 meV more in the first or 8 meV in the second, and that gain is counted. One that runs out of steps may have up to 50 meV left. The size correction (after Kumagai and Oba) uses a static permittivity of 13.6 to 15.5 by axis.", "The 4f electrons of Pm are held in the core, so any band edge, level or trapping that they would bring is left out.", "The remaining notes are on the crystal's structure and ground state.", "In a wide-gap oxide of Ti, V, Nb, Ta, Mo or W, the gap in r²SCAN is typically 0 to 15% below the measured edge of absorption, by our tests."], "caution": "Some of these results are doubtful; see the notes after them.", "values": {"host_band_gap_eV": 4.0, "stable_charges": [2, 0], "further_charges_may_be_stable": true, "transition_levels": [{"charges": "+2/0", "above_valence_band_eV": 0.67, "below_conduction_band_eV": 3.33}], "formation_energy_with_fermi_level_at_valence_band_top_eV": {"+2": null, "0": 0.07}, "formation_energy_with_fermi_level_in_mid_gap_eV": 0.07, "growth_for_these_energies": {"favours_the_defect": "most", "chemical_potentials_from_elements_at_0_K_eV": {"Pm": -5.15, "La": -5.28}, "in_equilibrium_with": ["solid Pm₂MoO₆ (structure by analogy)"]}}, "structure": {"origin_choice": 2, "cell": {"a": 5.8, "c": 32.116}, "sites": [["La", "16d", 0, 0.25, 0.0385], ["Mo", "8a", 0, 0.25, 0.375], ["O", "16e", 0.2439, 0, 0.25], ["O", "32g", 0.1667, 0.0816, 0.8398]], "relaxed_in": "r²SCAN", "starting_structure": "a calculated one from the Materials Project"}, "ground_state": {"method": "r²SCAN", "program": "our DFT code", "energy_above_hull_meV_per_atom": 0, "magnetic_order": "none"}, "notes_on_the_results": {"notes": ["Aligned by the mean electrostatic potential, HSE06's valence-band top lies 0.62 eV below r²SCAN's, and its conduction-band bottom 0.33 eV above r²SCAN's, whose gap is 3.05 eV with the supercell's settings. Unless it is said below, a deep level stays put while those edges move, so its depth changes by that edge's shift.", "The formation energies and levels are from single points in our DFT code with r²SCAN, at the same k-point, on the structures that VASP relaxed: the perfect cell's and the defect's at charges of +4, +3, +2, +1 and 0, and also as the trapped hole distorts it. The elements' energies are our DFT code's too, as the chemical potentials are. The structures, the spins, the orbitals that decide which states count and the relaxation that follows a capture are VASP's. So are r²SCAN's own gap and band edges above, and the energy by which the perfect crystal traps a carrier, which therefore compares only roughly with the energies here. Our DFT code holds the 4f electrons of Pm in the core too, with an f projector that was set by agreement with VASP.", "The level (+2/0) takes more than one electron at once, but there the charge +1 lies 0.03 eV higher with its hole self-trapped (and its self-interaction taken out), so near that a negative U isn't shown.", "At a charge of 0, it has 8 O at 2.33 to 2.69 Å, where La had 8 O at 2.37 to 2.72 Å. At a charge of +2, it has 8 O at 2.30 to 2.70 Å, where La had 8 O at 2.37 to 2.72 Å, and lies 0.4 Å off the site, and 2 O atoms have moved 0.6 to 0.8 Å off their sites, and two O have formed a bond of 1.53 Å. At a charge of +3, with one unpaired electron and 73% of the atoms' spin on two O, it has 8 O at 2.30 to 2.62 Å, where La had 8 O at 2.37 to 2.72 Å, and lies 0.5 Å off the site, and 2 O atoms have moved 0.7 to 0.8 Å off their sites, and two O have formed a bond of 1.40 Å.", "The following capture's numbers are only for information, and aren't settled, since one of its two states is never stable. At a charge of +1 the defect can capture an electron from the conduction-band bottom, which frees 3.36 eV. The atoms then move, by 3.4 amu^½ Å in mass-weighted distance, and give 1.20 eV to phonons, so the emission peaks at 2.16 eV. Of that relaxation, 0.23 eV is the correction for the cell's size, mostly for the ions' polarisation beyond it. The motion and its forces are only those within the cell. By the forces that set off that motion, the phonons' mean energy is 47 meV, and so the Huang–Rhys factor is 25. That makes the band 0.56 eV wide at half its height in the cold, and 0.66 eV at 300 K. The two states' parabolas cross 0.97 eV up, which is the classical barrier to capture without light. Any error in HSE06's gap passes into these energies. This capture is at the level (+1/0), 0.64 eV above the valence-band top and 3.36 eV below the conduction-band bottom. That isn't among the levels above, since the state at a charge of +1 misses being stable by 0.03 eV where it comes nearest. In that state the hole traps itself. It is shared by two O, which close from 2.87 to 2.53 Å and hold 42% and 38% of its orbital.", "A state at a charge of +4 isn't counted, since this method can't put a further, loosely held hole on the same footing as the trapped first one.", "At a charge of +3 the last hole lies on the host, is repelled by the defect, and is bound by less than the valence-band top moves from r²SCAN to HSE06, so that charge isn't counted. Whether a charge more positive than +2 is stable isn't known, since that turns on an energy that this method can't give.", "With the Fermi level at the valence-band top, the formation energy is −0.57 eV at a charge of +1. By these runs that charge is never stable.", "O₂ is taken as no richer than at 1000 K and 1 bar, and all else is at 0 K. With the Fermi level near enough to the valence-band top its energy is below zero, so it would form until it had pushed the Fermi level back.", "By this method, the last hole at a charge of +2 is bound hardly more deeply, if at all, than one that traps itself in the perfect crystal, which gains 0.57 eV with its self-interaction avoided. So it may belong or pass to the host, and that charge may not be stable. An electron that might trap itself beside it wasn't sought. This Pm has no valence electron left to give once the defect's charge is 0, so at +2 the further holes are on the host's atoms. Only the nearest neighbours are listed, so longer bonds may be left out. In such a compound of Mo, HSE06's gap may be too wide as well as too narrow, and the levels' depths err with it. The edges' error also passes into the formation energies of charged states, and of those with a shallow or localised carrier.", "With two or more holes, this defect may have a lower structure than the search found, since the atoms around it can then bond or move in more ways than were tried. So the values that this is likeliest to change aren't given, and the others are for the structures that were found."]}, "run_times": {"this_property": ["Our DFT code, r²SCAN single point, 2 runs: 23 s (36 atoms, 25 k-points) and 1.9 min (144 atoms, 1 k-point) on 4 vCPUs.", "Our DFT code, r²SCAN single point, 6 runs (144 atoms, 1 k-point): from 40 s to 2.1 min (spin-polarised, charged cell) on 16 vCPUs (Intel Xeon), summing to 6.8 min.", "Our DFT code, HSE06 single point with band energies (36 atoms, 25 k-points, bands at 3 k-points): 5.9 min on 16 vCPUs (AMD EPYC).", "Our DFT code, r²SCAN single point with band energies (36 atoms, 49 k-points, bands at 4 k-points): 15 s on 16 vCPUs (AMD EPYC).", "Our DFT code, r²SCAN single point with band energies (36 atoms, 49 k-points, bands at 14 k-points): 57 s on 4 vCPUs (Intel Xeon).", "Our DFT code, r²SCAN DFPT Γ-point phonons, permittivity and Born charges with their ground state (36 atoms, 25 k-points, further k-points of its own for the field's response): 2.3 min on 16 vCPUs (AMD EPYC).", "pydefect, finite-size charge corrections, 30 runs: 2 to 5 s each on 4 vCPUs, summing to 89 s.", "Its runs, timed or not, include those on the perfect crystal, and any on an element, but not those behind its hull of competing phases."]}}